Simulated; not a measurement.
{"formula": "Ag3Cu3P2S8", "space_group": "P1", "property": "large polarons", "method": {"name": "r²SCAN, by Fröhlich's model and Feynman's solution of it, from the band masses, the Born charges and the vibrations at Γ", "program": "dft", "known_error": "In our tests on six simple semiconductors and halides, the electrons' coupling lay within 20% of the value that follows from measurements in five (listed by Devreese, arXiv:cond-mat/0004497) and was half of it in CuCl (whose measured phonon we took from memory), and holes, edges of d or f bands and compounds of Pb, Bi or Po weren't tested."}, "notes": ["Masses are in electron masses, at the polar phonons' energy from each band edge, and α is the Fröhlich coupling. The model leaves out short-range forces, which can trap a carrier whatever its α.", "Here k is in the reciprocal vectors of the cell that is given.", "The remaining notes are on the crystal's structure and ground state.", "r²SCAN puts Cu's and Ag's filled d levels too high, so such a compound's gap is typically 0.6 to 1.1 eV too narrow, and can close."], "caution": "Some of these results are doubtful; see the notes after them.", "values": {"electron_frohlich_coupling": 0.324, "electron_polaron_binding_meV": 9.7, "electron_polaron_mass_m_e": 0.26, "hole_frohlich_coupling": 0.599, "hole_polaron_binding_meV": 18, "hole_polaron_mass_m_e": 0.94, "mean_longitudinal_polar_phonon_meV": 30}, "structure": {"cell": {"a": 6.261, "b": 6.365, "c": 7.705, "alpha": 89.59, "beta": 89.63, "gamma": 89.48}, "sites": [["Ag", "1a", 0, 0, 0], ["Ag", "1a", 0.0079, 0.474, 0.7398], ["Ag", "1a", 0.4834, 0.2983, 0.4914], ["Cu", "1a", 0.0023, 0.4863, 0.2464], ["Cu", "1a", 0.4877, 0.8577, 0.7512], ["Cu", "1a", 0.494, 0.8416, 0.2468], ["P", "1a", 0.4944, 0.3482, 0.0019], ["P", "1a", 0.9805, 0.974, 0.4919], ["S", "1a", 0.313, 0.9351, 0.4967], ["S", "1a", 0.3624, 0.5026, 0.2161], ["S", "1a", 0.4001, 0.0326, 1.0012], ["S", "1a", 0.4005, 0.5022, 0.7772], ["S", "1a", 0.821, 0.363, 0.0141], ["S", "1a", 0.8521, 0.8471, 0.7159], ["S", "1a", 0.859, 0.8161, 0.278], ["S", "1a", 0.8894, 0.2846, 0.4752]], "relaxed_in": "r²SCAN", "starting_structure": "a calculated one from the Materials Project"}, "ground_state": {"method": "r²SCAN", "program": "dft", "energy_above_hull_meV_per_atom": 6, "magnetic_order": "none"}, "notes_on_the_results": {"notes": ["ε∞ is 7.51 and ε₀ is 9.55, and 1/ε∞ − 1/ε₀, as a mean over directions, is 0.0285. The longitudinal polar modes that screen most lie between 13 and 65 meV. One mean stands for them only roughly.", "Electrons, at Γ: the conductivity mass is 0.25, and α uses ⟨√m⟩² = 0.25. Summed over the polar modes, α is 0.32, and with a mean phonon of 30 meV the length √(ħ/2mω) is 22.7 Å. The polaron is bound by 9.7 meV, and its mass is 0.26.", "Holes, at the zone-boundary point k = (0, 0.5, 0): the conductivity mass is 0.84, and α uses ⟨√m⟩² = 0.87. Summed over the polar modes, α is 0.60, and with a mean phonon of 30 meV the length √(ħ/2mω) is 12.0 Å. The polaron is bound by 18.3 meV, and its mass is 0.94. Another valley at Γ, 0.11 eV further from the gap, is left out.", "With so narrow a calculated gap, ε∞ and a light band's mass can be far off, and the polarons' values with them."]}, "run_times": {"this_property": ["r²SCAN DFPT Γ-point phonons, permittivity and Born charges with their ground state (16 atoms, 54 k-points, further k-points of its own for the field's response): 3.4 min on 16 vCPUs (AMD EPYC).", "r²SCAN single point with band energies, 2 runs (16 atoms, 36 k-points, bands at 189 k-points): 31 to 32 s each on 16 vCPUs (AMD EPYC).", "r²SCAN single point with band energies, 2 runs (16 atoms, 36 k-points, bands at 7 k-points): 22 to 23 s each on 4 vCPUs (AMD EPYC).", "Together these used 73 vCPU-minutes."]}}